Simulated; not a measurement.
{"formula": "Hf2MnZn", "space_group": "P4/mmm", "property": "relaxed structure and formation energy", "method": {"name": "r²SCAN", "program": "dft", "known_error": "On magnetic metals in our tests, it missed measured formation enthalpies by 0.08 eV per atom and volumes by 2% on average. Its competing phases and elements may have used any of our builds. Put on one zero, their energies agreed within 0.13 meV per atom in nine of ten, but about one magnetic run in fifty ended in another state."}, "notes": ["A learned potential took the relaxation's first steps, and DFT finished it. No distortion of lower symmetry was looked for, except any that an order of spins or orbitals brings, so the crystal may be unstable against one.", "The values with spin–orbit coupling rest on a further run, with no atom moved and the spins started along c. All the others leave it out.", "The hull is built from a list of measured and predicted phases of these elements, in the same method. Most of those were relaxed by a learned potential and then loosely by DFT, which in a few left the potential's cell as it was.", "In our tests the cohesive energies of 22 transition metals missed by 0.4 eV per atom on average, and a compound carries its elements' errors in proportion.", "The states at the Fermi level are averaged over about 0.1 eV.", "The formation energy is relative to hcp Hf, antiferromagnetic δ-Mn (lower in r²SCAN than its usual form) and hcp Zn.", "r²SCAN can give a metal moments that are too large, or that the real one lacks, and can choose the wrong order."], "structure": {"cell": {"a": 4.721, "c": 3.199}, "sites": [["Hf", "2e", 0, 0.5, 0.5], ["Mn", "1a", 0, 0, 0], ["Zn", "1c", 0.5, 0.5, 0]], "relaxed_in": "r²SCAN", "before_relaxation": {"source": "a calculated one from the Alexandria database", "space_group": "P4/mmm", "cell": {"a": 4.524, "c": 3.289}, "sites": [["Hf", "2e", 0, 0.5, 0.5], ["Mn", "1a", 0, 0, 0], ["Zn", "1c", 0.5, 0.5, 0]]}}, "values": {"formation_energy_eV_per_atom": -0.113, "energy_above_hull_meV_per_atom": 96, "cohesive_energy_eV_per_atom": 4.47, "band_gap_eV": 0.0, "states_at_fermi_level_per_eV_per_atom": 0.73, "unenhanced_sommerfeld_coefficient_mJ_per_K2_per_mol_of_atoms": 1.72, "density_g_per_cm3": 11.11, "volume_Å3_per_atom": 17.83, "magnetic_order": "ferromagnetic", "kind_of_order_is_decided_in_this_method": true, "net_moment_μB_per_formula_unit": 1.81, "formation_energy_with_spin_orbit_eV_per_atom": -0.117, "band_gap_with_spin_orbit_eV": 0.0, "states_at_fermi_level_with_spin_orbit_per_eV_per_atom": 0.74, "dimensions_of_bonding": 3, "is_polar": false, "nearest_neighbours_Å": {"Hf–Mn": 2.85, "Hf–Zn": 2.85}, "neighbours": {"Hf": "4 Mn at 2.85 Å, 4 Zn at 2.85 Å and 6 Hf (2 at 3.20 and 4 at 3.34 Å)", "Mn": "8 Hf at 2.85 Å, 2 Mn at 3.20 Å and 4 Zn at 3.34 Å", "Zn": "8 Hf at 2.85 Å, 2 Zn at 3.20 Å and 4 Mn at 3.34 Å"}, "lowest_mixture_of_other_formulas": [{"formula": "Hf2Zn", "space_group": "I4/mmm", "share_of_atoms": 0.422, "formation_energy_eV_per_atom": -0.202, "structure_is_from": "the Materials Project"}, {"formula": "HfMn2", "space_group": "P6_3/mmc", "share_of_atoms": 0.375, "formation_energy_eV_per_atom": -0.192, "structure_is_from": "the Materials Project"}, {"formula": "Hf6Zn7", "space_group": "R-3m", "share_of_atoms": 0.203, "formation_energy_eV_per_atom": -0.256, "structure_is_from": "OQMD"}], "energy_above_that_mixture_meV_per_atom": 96}, "notes_on_the_results": {"notes": ["Another structure of this formula, one from OQMD in space group P4/mmm too but with its atoms arranged differently, lies 46 meV per atom below the crystal. That structure has a formation energy of −0.159 eV per atom and 16.8 Å³ per atom, and is listed with 4 atoms in its primitive cell. On its own mesh of k-points, that structure's gap is zero in r²SCAN."]}, "run_times": {"relaxation_and_ground_state": ["The learned potential PET-OMat, first guess at the structure, which DFT may not use (4 atoms): 15 s on 4 vCPUs (AMD EPYC).", "r²SCAN single point, 2 runs (4 atoms, spin-polarised): 19 s (175 k-points) and 23 s (432 k-points, light settings) on 4 vCPUs (Intel Xeon).", "r²SCAN relaxation (4 atoms, 588 k-points, spin-polarised, 7 steps): 39 s on 4 vCPUs (Intel Xeon).", "r²SCAN relaxation, 4 runs (spin-polarised): from 25 s (4 atoms, 2,800 k-points, 4 steps) to 49 s (16 atoms, 140 k-points, 5 steps) on 16 vCPUs (Intel Xeon), summing to 2.2 min.", "r²SCAN single point, 11 runs (spin-polarised): from 11 s (4 atoms, 432 k-points, light settings) to 68 s (16 atoms, 128 k-points, light settings) on 4 vCPUs (Intel Xeon), summing to 6.0 min.", "r²SCAN single point, 3 runs (16 atoms, spin-polarised): from 22 s (128 k-points, light settings) to 72 s (308 k-points) on 16 vCPUs (Intel Xeon), summing to 2.0 min.", "r²SCAN single point with band energies (4 atoms, 2,800 k-points, bands at 282 k-points, spin-polarised): 20 s on 16 vCPUs (Intel Xeon).", "r²SCAN single point with density of states (4 atoms, 2,000 k-points, spin-polarised): 47 s on 4 vCPUs (Intel Xeon).", "r²SCAN+SOC single point with density of states (4 atoms, 2,000 k-points): 46 s on 16 vCPUs (Intel Xeon).", "Together these used 2.0 vCPU-hours."]}}